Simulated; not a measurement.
{"formula": "MoSe2", "space_group": "R3m", "property": "lattice thermal conductivity", "of": {"temperature_K": 600}, "method": {"name": "the phonons' Boltzmann equation with three-phonon, four-phonon and isotope scattering, and wave-like tunnelling between branches, on forces from r²SCAN+rVV10", "program": "The DFT code, phono3py 4.13 and FourPhonon 1.3, with our own scripts for the force constants", "known_error": "In our test of r²SCAN+rVV10 near 300 K on 14 crystals of layers or chains, and none of molecules, it was typically a factor of 1.4 from the measured value, and mostly too high."}, "notes": ["The conductivity is a mean over directions, for the perfect lattice as it is at 0 K, whether or not that survives to this temperature.", "The force constants were fitted to the forces in 128 randomly displaced supercells, with Born charges found by perturbation theory with r²SCAN.", "Across weak bonds the value is the least sure: in three layered crystals, other random supercells moved it by 11 to 24%, and the ratio of the best direction to the worst by up to 37%.", "The strongest bonds set the cubic forces' share, which says little of a loosely held atom.", "The carriers' medians are weighted by the heat that each mode carries, and that of the free path needn't be the product of the other two. These medians follow whichever modes still carry the heat, so more scattering can raise them.", "The carriers' speed along a direction is only its part that way, and the figures that name no direction are of the mean.", "Branches are counted from the lowest at each wavevector.", "The phonons' mesh has 4,761 wavevectors, and a listed mode's share of the heat is that of all its equivalent wavevectors together. The modes nearest Γ also stand for the longer waves that the mesh misses, so their shares, and those of the lowest frequencies, depend on the mesh.", "The grains' walls are taken to scatter every phonon.", "Wavevectors q are in the reciprocal axes of the conventional cell."], "caution": "The crystal's structure or ground state is in some doubt; see the notes after the results.", "structure": {"cell": {"a": 3.308, "c": 19.604}, "sites": [["Mo", "3a", 0, 0, 0], ["Se", "3a", 0, 0, 0.2489], ["Se", "3a", 0, 0, 0.4178]], "relaxed_in": "r²SCAN+rVV10", "starting_structure": "a calculated one from the Open Quantum Materials Database"}, "values": {"conductivity_W_per_m_K": 17, "conductivity_by_axis_W_per_m_K": {"a": 24, "b": 24, "c": 1.3}, "isotopically_pure_conductivity_W_per_m_K": 18, "conductivity_in_100_nm_grains_W_per_m_K": 9.5, "lattice_thermal_diffusivity_mm2_per_s": 8.5, "isochoric_heat_capacity_MJ_per_m3_K": 1.96, "heat_carriers": {"median_free_path_nm": 59, "median_speed_km_per_s": 2.9, "median_lifetime_ps": 15, "percent_of_heat_capacity_that_carries_half_the_heat": 2.8}, "heat_carriers_along_the_best_direction": {"median_speed_km_per_s": 2.6, "median_lifetime_ps": 14, "percent_of_heat_capacity_that_carries_half_the_heat": 1.8}, "heat_carriers_along_the_worst_direction": {"median_speed_km_per_s": 1.3, "median_lifetime_ps": 53, "percent_of_heat_capacity_that_carries_half_the_heat": 0.14}, "frequency_below_which_heat_is_carried_cm-1": {"50%": 64, "90%": 128}, "percent_of_heat_by_frequency_cm-1": {"0 to 20": 5, "20 to 40": 22, "40 to 60": 20, "60 to 80": 14, "80 to 100": 12, "100 to 120": 12, "120 to 140": 8, "140 to 160": 2, "over 160": 4}, "percent_of_heat_by_branch": {"1": 26, "2": 30, "3": 41, "4": 1, "5": 1, "6": 1, "7 to 9": 1}, "modes_that_carry_the_most_heat": [{"branch": 3, "at": "q = (1/23, 0, 0)", "equivalent_wavevectors": 6, "frequency_cm-1": 27, "speed_km_per_s": 5.2, "lifetime_ps": 160, "percent_of_heat": 4.3}, {"branch": 3, "at": "q = (0, 1/23, 1/3)", "equivalent_wavevectors": 6, "frequency_cm-1": 28, "speed_km_per_s": 4.8, "lifetime_ps": 140, "percent_of_heat": 3.4}, {"branch": 3, "at": "q = (1/23, 1/23, 1/3)", "equivalent_wavevectors": 12, "frequency_cm-1": 46, "speed_km_per_s": 4.9, "lifetime_ps": 58, "percent_of_heat": 2.2}, {"branch": 3, "at": "q = (1/23, 0, 1/3)", "equivalent_wavevectors": 6, "frequency_cm-1": 29, "speed_km_per_s": 4.9, "lifetime_ps": 89, "percent_of_heat": 2.1}, {"branch": 3, "at": "q = (1/23, 1/23, 0)", "equivalent_wavevectors": 6, "frequency_cm-1": 45, "speed_km_per_s": 5.0, "lifetime_ps": 74, "percent_of_heat": 1.5}, {"branch": 2, "at": "q = (1/23, 0, 0)", "equivalent_wavevectors": 6, "frequency_cm-1": 16, "speed_km_per_s": 3.1, "lifetime_ps": 130, "percent_of_heat": 1.3}, {"branch": 3, "at": "q = (1/23, 1/23, 2/3)", "equivalent_wavevectors": 12, "frequency_cm-1": 48, "speed_km_per_s": 4.6, "lifetime_ps": 37, "percent_of_heat": 1.1}, {"branch": 2, "at": "q = (1/23, 1/23, 1/3)", "equivalent_wavevectors": 12, "frequency_cm-1": 29, "speed_km_per_s": 3.1, "lifetime_ps": 60, "percent_of_heat": 0.9}], "heat_capacity_weighted_anharmonic_linewidth_percent_of_frequency": 0.68, "cubic_forces_at_classical_thermal_displacements_percent_of_harmonic": 17, "four_phonon_percent_of_heat_carrying_phonons_scattering": 4, "tunnelling_percent_of_conductivity": 0}, "ground_state": {"method": "r²SCAN+rVV10", "program": "dft", "energy_above_hull_meV_per_atom": 0, "magnetic_order": "none"}, "notes_on_the_results": {"notes": ["The conductivity would be 5% higher without four-phonon scattering, and 18% lower in the relaxation-time approximation.", "Our own correction for the longest sound waves, which phono3py's mesh samples poorly, gives 6% of the conductivity.", "A separate calculation of its harmonic spectrum, by frozen waves, found no imaginary mode at its own wavevectors.", "The remaining notes are on the crystal's structure and ground state.", "At its size, the gap in r²SCAN+rVV10 is typically 20 to 40% too narrow, by our tests, and can be under half the real one."]}, "run_times": {"this_property": ["Drawing of randomly displaced supercells: 1 s on 4 vCPUs (AMD EPYC).", "r²SCAN+rVV10 single point, 48 runs: from 11 s (24 atoms, 18 k-points) to 1.7 min (30 atoms, 24 k-points) on 16 vCPUs, summing to 23 min.", "r²SCAN+rVV10 single point, 84 runs: from 33 s (18 atoms, 18 k-points) to 3.0 min (27 atoms, 12 k-points) on 4 vCPUs, summing to 1.9 h.", "r²SCAN DFPT permittivity and Born charges with their ground state (3 atoms, 256 k-points, 256-point k-mesh for the field's response in a reduced basis): 84 s on 4 vCPUs (AMD EPYC).", "phono3py and FourPhonon, phonon Boltzmann transport with three-phonon scattering and randomly sampled four-phonon processes, after a fit of force constants to given forces (3 atoms, 4,761 three-phonon q-points): 3.6 min on 16 vCPUs (AMD EPYC).", "Together these used 15 vCPU-hours."]}}